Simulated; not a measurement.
{"formula": "LuAgO2", "space_group": "R-3m", "property": "orbital make-up of the electronic states", "method": {"name": "r²SCAN, with Löwdin's projections of the states", "program": "our DFT code", "known_error": "In our tests on 61 crystals, our DFT code and VASP agreed within 0.05 eV on a centre and 1 point on a share nine times in ten, but another choice of orbitals often changes a share by 10 to 60% of itself, and typically moves a centre by 0.1 eV, or by 0.3 for an early metal's d and 0.7 for a metal's p."}, "notes": ["Our DFT code projects the states on free atoms' orbitals, made orthogonal by Löwdin's method, and our own script averages over energy, so counts and shares are approximate.", "A shell's centre is the mean energy of the middle 80% of its filled states, over all its element's atoms, and its marks are the means around their 10% and 90% points. Its count includes its share of the bonds, so a formally empty shell has one too.", "What a shell has below the lowest energy that is counted, as in the 2s bands of N, O and F, is left out, so its count can be short.", "Energies are from the valence-band top, and states are counted down to −12 eV. A shell may have gaps between its marks, so its centre is a mean and needn't be a level. Weight in a distant band can pull a mark far out, and the centre too.", "The shares of the highest filled and the lowest empty state are means over any states that are degenerate with them. Those within 0.3 eV can differ, since a flatter band nearby can outweigh that state.", "The d shell of Lu is wide enough to take in part of the neighbours' states, so its weight in the filled states can be too high.", "r²SCAN puts Lu's filled 4f levels too high, so their centre is too shallow, and their share of the highest filled states can be too high.", "These states are calculated without spin–orbit coupling, which would split Lu 4f.", "The remaining notes are on the crystal's structure and ground state.", "r²SCAN puts Cu's and Ag's filled d levels too high, so such a compound's gap is typically 0.8 to 1.5 eV too narrow, and can close."], "caution": "Some of these results are doubtful; see the notes after them.", "values": {"filled_shells": {"Ag 4d": {"electrons_per_atom": 9.7, "centre_eV": -2.68, "lower_mark_eV": -4.3, "upper_mark_eV": -1.0}, "Lu 5d": {"electrons_per_atom": 1.2, "centre_eV": -3.23, "lower_mark_eV": -4.8, "upper_mark_eV": -1.3}, "Lu 4f": {"electrons_per_atom": 14.0, "centre_eV": -2.2, "lower_mark_eV": -2.7, "upper_mark_eV": -1.7}, "O 2p": {"electrons_per_atom": 5.0, "centre_eV": -2.81, "lower_mark_eV": -4.7, "upper_mark_eV": -0.8}}, "shares_within_0.3_eV_of_the_valence_band_top_percent": {"Ag 4d": 46, "O 2p": 34, "Lu 4f": 3, "Lu 5d": 2, "the rest": 14}, "shares_within_0.3_eV_of_the_conduction_band_bottom_percent": {"Ag 4d": 20, "O 2p": 16, "Lu 5d": 1, "the rest": 63}, "shares_of_the_highest_filled_state_percent": {"Ag 4d": 46, "O 2p": 36, "Lu 4f": 4, "the rest": 14}, "shares_of_the_lowest_empty_state_percent": {"Ag 4d": 22, "O 2p": 12, "Lu 5d": 1, "the rest": 66}}, "structure": {"cell": {"a": 3.4, "c": 18.7}, "sites": [["Ag", "3a", 0, 0, 0], ["Lu", "3b", 0, 0, 0.5], ["O", "6c", 0, 0, 0.1106]], "relaxed_in": "r²SCAN", "starting_structure": "a calculated one from the Materials Project"}, "ground_state": {"method": "r²SCAN", "program": "our DFT code", "energy_above_hull_meV_per_atom": 0, "magnetic_order": "none"}, "notes_on_the_results": {"notes": ["The rest of the states lies in shells that aren't named, such as most elements' outer s, or in no orbital, as between the atoms. At the conduction-band bottom it is so large that the named shells are a poor description. Most metals' empty p shells aren't projected on, so their neighbours' counts and shares take in part of that weight."]}, "run_times": {"this_property": ["Our DFT code, r²SCAN single point with density of states (4 atoms, 9×9×9 k-mesh, 19×19×19 k-mesh for the density of states): 19 s on 4 vCPUs (AMD EPYC)."]}}